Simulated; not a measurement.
{"subject": "Diffusion of one Nb adatom at an A step (with a square microfacet) of Co(0001)", "series": ["Adatoms at an A step (with a square microfacet) of Co(0001), in which the adatom changes", "Nb adatoms at an A step (with a square microfacet) of metals' close-packed faces, in which the substrate's metal changes"], "substrate": "The cell has Co₁₀₈ and one adatom, in 7.55 × 17.90 Å at 90°, and is 24.5 Å high. It was cut from the hcp crystal (a = 2.516 Å in RPBE, and r²SCAN+rVV10's c/a of 1.626), with close-packed rows along x, and its lowest 54 atoms are held. The slab is the vicinal (1 0 -1 8) face, whose straight steps have no kinks and lie only four or five rows apart. In RPBE the slab's moments of over 0.3 μB are all parallel. The clean slab was relaxed in each semilocal method, also from one random shake, which found nothing lower by over 0.02 eV. No other reconstruction was tried, whatever the real face does.", "method": {"RPBE": "Plane-wave PAW in the DFT code, with a cutoff of 420 eV (the middle of a smooth one), 4 × 2 k-points shifted off Γ, Gaussian smearing of 0.15 eV extrapolated to zero, and a dipole correction. Spin is collinear, with a free moment. Each site and saddle is converged to 0.03 eV/Å on DFT's own forces, and each saddle's DFT curvature along its path is negative or nearly zero, unless a doubt says otherwise. Forces had an SCF tolerance of 1e-6 eV an atom, which is looser than the default. Each energy had the default, and the program's search for lower electronic states. In a magnetic slab that search keeps the order of the slab's moments.", "r²SCAN+rVV10": "Converged in the same way at its own lattice constant (-2.1%), with a cutoff of 510 eV. RPBE's points didn't give its barriers, so it had a search of its own, from those paths.", "search": "The learned potential PET-OMat-S v1.0.0, corrected to this case's 51 RPBE points, proposed the structures. From 17 unlike places it found 5 sites and traced 4 paths between sites, and 2 exchanges with one surface atom, of which DFT followed the lowest if it came within about 0.6 eV of the hops. Every energy here is DFT's, but which sites a saddle joins, and the stability of each point in other directions, rest on that corrected potential.", "left_out": "The energies have no zero-point or thermal part, and no spin–orbit coupling. The cell is neutral, and the surface has no defects but those named."}, "known_errors": ["Against 5 measured barriers along steps, r²SCAN+rVV10's median error is 35% (0.27 eV), and against 10 measured Ehrlich–Schwoebel barriers it is 0.15 eV (120% of their mean size), with 0.68 eV the worst. PBEsol's are 39% and 136%, and RPBE's 30% and 98%. Always guessing the median measured value would err by 18% and 0.05 eV (44%), so both miss our marks. It was noticed afterwards that one measured descent probably counts from a trap at the step's brink. Counted so, r²SCAN+rVV10's median error falls to 0.10 eV (85%), which still misses. Real steps have kinks, at which descent can be easier. On flat faces, mostly of metals, r²SCAN+rVV10's barriers have a median error of 26% against 87 measurements, which misses our mark of 20%.", "Against 26 measured adsorption energies of metal atoms, nearly all on metals, r²SCAN+rVV10's median error is 26% (0.53 eV; always guessing the measured median gives 15%), and it binds too strongly in 21. That misses our mark of 10%.", "A harder search from other starts, begun on another potential, was made for 7 random cases of this sort (1 slower one had not ended, and may do worse). It changed none of 27 barriers by over 0.03 eV, and 1 more had a value in only one of the searches. Rearranged structures are only met by chance, and it met one over 0.1 eV below the usual search's lowest in none of those cases.", "In 4 random cases at steps, one more layer with a finer k-mesh and more vacuum changed barriers by a mean of 0.02 eV (4% of their mean size) and at most 0.05 eV, and adsorption energies by a mean of 0.01 eV (1% or less of their mean size) and at most 0.01 eV. It changed one case's Ehrlich–Schwoebel barriers by more, from +0.09 to -0.06 eV by a hop, and from -0.07 to -0.16 by exchange. Wider terraces weren't tried. "], "meanings": "An adsorption energy is from the clean slab and the free atom, and is negative where the atom binds. The terrace's hop runs along the step, between the first and second rows behind the edge's own. A barrier for descending counts from the lowest site at the brink, or from the terrace's if the brink has none. An Ehrlich–Schwoebel barrier is the descent's saddle less that of the terrace's hop. In an exchange the adatom takes the place of an atom of the edge, and pushes it out to the step's foot. Exchange on the terrace and along the foot isn't covered, though on some (100) faces it is the terrace's easier move.", "energies_eV": {"barrier for hopping on the terrace": {"RPBE": 0.247, "r²SCAN+rVV10": 0.212}, "barrier for hopping along the step's foot": {"RPBE": 0.362, "r²SCAN+rVV10": 0.212}, "barrier for descending by a hop": {"RPBE": 0.86, "r²SCAN+rVV10": 0.964}, "Ehrlich–Schwoebel barrier, by a hop": {"RPBE": 0.956, "r²SCAN+rVV10": 1.174}, "barrier for descending by exchange": {"RPBE": 0.183, "r²SCAN+rVV10": 0.255}, "Ehrlich–Schwoebel barrier, by exchange": {"RPBE": 0.279, "r²SCAN+rVV10": 0.464}, "energy at the step's foot, from the terrace": {"RPBE": -0.73, "r²SCAN+rVV10": -0.644}, "adsorption energy at the step's foot": {"RPBE": -5.967, "r²SCAN+rVV10": -6.082}}, "rates_per_second": {"about": "At 25, 100, 250 and 400 °C, for crossing one copy of that saddle from the site that its barrier counts from, by transition-state theory with no tunnelling or recrossing. Every method takes RPBE's prefactors, which treat the adatom alone, on a held slab, as a quantum harmonic oscillator. The prefactors haven't been checked against measurements, and an error of 0.1 eV in a barrier changes a rate 49-fold at 25 °C and 5.6-fold at 400 °C.", "hopping on the terrace": {"prefactor": "2.6e12, 2.6e12, 2.6e12, 2.6e12 (from vibrations of 2.6, 2.7 and 6.5 THz at the site, and 2.9 and 6.2 THz across the saddle)", "RPBE": "1.7e8, 1.2e9, 1.1e10, 3.7e10", "r²SCAN+rVV10": "6.8e8, 3.6e9, 2.4e10, 6.7e10"}, "hopping along the step's foot": {"prefactor": "2.8e12, 2.8e12, 2.8e12, 2.8e12 (from vibrations of 2.3, 2.9 and 5.4 THz at the site, and 2.4 and 5.6 THz across the saddle)", "RPBE": "2.1e6, 3.6e7, 9.1e8, 5.5e9", "r²SCAN+rVV10": "7.3e8, 3.8e9, 2.5e10, 7.2e10"}, "descending by a hop": {"prefactor": "2.1e12, 2.1e12, 2.1e12, 2.1e12 (from vibrations of 2.2, 2.7 and 6.0 THz at the site, and 3.5 and 4.9 THz across the saddle)", "RPBE": "6.2e-3, 5.2e0, 1.1e4, 7.7e5", "r²SCAN+rVV10": "1.1e-4, 2.0e-1, 1.1e3, 1.3e5"}, "descending by exchange": {"prefactor": "2.6e12, 2.6e12, 2.6e12, 2.6e12 (assumed to be that for hopping on the terrace, so these rates may be tenfold off or more)", "RPBE": "2.1e9, 8.8e9, 4.5e10, 1.1e11", "r²SCAN+rVV10": "1.3e8, 9.4e8, 9.1e9, 3.2e10"}}, "sites_and_saddles_in_RPBE": {"terrace site": {"nearest_neighbours_A": "1 Co at 2.26, 2 Co at 2.27", "distance_beyond_the_edge's_row_A": -2.88, "height_over_the_edge's_row_A": 1.76, "most_displaced_atom_of_the_slab": "Co, by 0.08 Å", "adatom's_Bader_charge_e": 0.7, "adatom's_Hirshfeld_moment_muB_along_the_top_layer's": -0.95, "change_in_the_work_function_eV": -0.54, "atoms_around_the_adatom_A": "Nb 0.00 0.00 0.00; Co 0.00 -1.09 -1.99; Co -1.31 1.13 -1.46; Co 1.31 1.13 -1.46; Co 0.00 3.14 -1.05; Co 2.51 -1.00 -1.93; Co -2.51 -1.00 -1.93; Co 0.00 0.86 -3.60; Co 1.26 -3.13 -2.45; Co -1.26 -3.13 -2.46"}, "saddle on the terrace": {"energy_over_the_terrace_site_eV": 0.247, "nearest_neighbours_A": "1 Co at 2.22, 1 Co at 2.23, 1 Co at 2.47", "distance_beyond_the_edge's_row_A": -3.37, "height_over_the_edge's_row_A": 1.79, "most_displaced_atom_of_the_slab": "Co, by 0.11 Å", "adatom's_Bader_charge_e": 0.68, "adatom's_Hirshfeld_moment_muB_along_the_top_layer's": -1.08, "change_in_the_work_function_eV": -0.54, "adatom's_rough_share_of_the_motion_along_the_path": 0.88, "atoms_around_the_adatom_A": "Nb 0.00 0.00 0.00; Co -0.38 1.68 -1.40; Co 0.98 -0.59 -1.92; Co -1.58 -0.53 -1.82; Co 2.15 1.55 -1.37; Co -2.85 1.57 -1.40; Co -0.32 -2.65 -2.35; Co 0.94 1.34 -3.51; Co 0.92 3.69 -0.99; Co 3.46 -0.53 -1.89; Co -0.32 -0.78 -3.98; Co -1.58 1.34 -3.52; Co -1.60 3.71 -0.99; Co 2.21 -2.64 -2.39"}, "site at the brink": {"energy_over_the_terrace_site_eV": 0.343, "nearest_neighbours_A": "1 Co at 2.21, 2 Co at 2.32", "distance_beyond_the_edge's_row_A": -0.81, "height_over_the_edge's_row_A": 1.73, "most_displaced_atom_of_the_slab": "Co, by 0.10 Å", "adatom's_Bader_charge_e": 0.64, "adatom's_Hirshfeld_moment_muB_along_the_top_layer's": -1.16, "change_in_the_work_function_eV": -0.5, "atoms_around_the_adatom_A": "Nb 0.00 0.00 0.00; Co 0.00 -1.01 -1.97; Co 1.32 1.23 -1.45; Co -1.32 1.23 -1.45; Co 2.49 -0.89 -1.89; Co -2.50 -0.89 -1.89; Co 0.00 0.97 -3.54; Co 1.27 -3.03 -2.42; Co -1.27 -3.03 -2.42"}, "saddle of the descent by a hop": {"energy_over_the_terrace_site_eV": 1.203, "nearest_neighbours_A": "2 Co at 2.15", "distance_beyond_the_edge's_row_A": 0.7, "height_over_the_edge's_row_A": 1.47, "most_displaced_atom_of_the_slab": "Co, by 0.13 Å", "adatom's_Bader_charge_e": 0.64, "adatom's_Hirshfeld_moment_muB_along_the_top_layer's": -1.33, "change_in_the_work_function_eV": -0.55, "adatom's_rough_share_of_the_motion_along_the_path": 0.75, "atoms_around_the_adatom_A": "Nb 0.00 0.00 0.00; Co 1.37 -0.41 -1.60; Co -1.37 -0.40 -1.60; Co 0.00 -2.43 -1.94; Co 1.27 1.56 -3.05; Co -1.27 1.56 -3.05; Co 0.00 -0.56 -3.65; Co 2.53 -2.47 -2.03; Co -2.53 -2.47 -2.03; Co 3.77 -0.30 -1.60"}, "saddle of the descent by exchange": {"energy_over_the_terrace_site_eV": 0.526, "nearest_neighbours_A": "1 Co at 2.23, 1 Co at 2.32, 1 Co at 2.37", "distance_beyond_the_edge's_row_A": -0.64, "height_over_the_edge's_row_A": 1.18, "most_displaced_atom_of_the_slab": "Co, by 1.23 Å, with its neighbours 1 Co at 2.22, 1 Nb at 2.23 Å", "adatom's_Bader_charge_e": 0.72, "adatom's_Hirshfeld_moment_muB_along_the_top_layer's": -0.87, "change_in_the_work_function_eV": -0.39, "adatom's_rough_share_of_the_motion_along_the_path": 0.26, "atoms_around_the_adatom_A": "Nb 0.00 0.00 0.00; Co -0.61 1.99 -0.81; Co 1.20 -1.34 -1.47; Co -1.37 -1.30 -1.44; Co 2.37 0.88 -0.95; Co -2.66 0.80 -0.95; Co 1.12 0.68 -2.93; Co -1.32 0.69 -2.95; Co -0.10 -1.45 -3.54; Co -0.09 -3.35 -1.92; Co -0.01 2.90 -2.74; Co 3.65 -1.23 -1.44"}, "site at the step's foot": {"energy_over_the_terrace_site_eV": -0.73, "nearest_neighbours_A": "1 Co at 2.37, 1 Co at 2.38, 1 Co at 2.43, 1 Co at 2.55, 1 Co at 2.56", "distance_beyond_the_edge's_row_A": 2.21, "height_over_the_edge's_row_A": -0.07, "most_displaced_atom_of_the_slab": "Co, by 0.06 Å", "adatom's_Bader_charge_e": 0.77, "adatom's_Hirshfeld_moment_muB_along_the_top_layer's": -1.04, "change_in_the_work_function_eV": -0.25, "atoms_around_the_adatom_A": "Nb 0.00 0.00 0.00; Co -1.29 -0.27 -1.97; Co 1.32 -0.27 -1.96; Co 0.01 1.91 -1.51; Co -1.24 -2.18 -0.42; Co 1.27 -2.18 -0.42; Co 0.01 -2.38 -2.48; Co -2.49 1.85 -1.51; Co 2.52 1.85 -1.51; Co 0.02 0.89 -3.77"}, "saddle along the step's foot": {"energy_over_the_terrace_site_eV": -0.368, "nearest_neighbours_A": "1 Co at 2.23, 1 Co at 2.40, 2 Co at 2.55", "distance_beyond_the_edge's_row_A": 2.43, "height_over_the_edge's_row_A": -0.08, "most_displaced_atom_of_the_slab": "Co, by 0.20 Å", "adatom's_Bader_charge_e": 0.77, "adatom's_Hirshfeld_moment_muB_along_the_top_layer's": -1.09, "change_in_the_work_function_eV": -0.25, "adatom's_rough_share_of_the_motion_along_the_path": 0.87, "atoms_around_the_adatom_A": "Nb 0.00 0.00 0.00; Co 0.00 -0.49 -2.18; Co 0.00 -2.35 -0.49; Co -1.26 1.64 -1.50; Co 1.26 1.64 -1.50; Co -2.50 -0.45 -1.92; Co 2.51 -0.45 -1.92; Co -2.49 -2.35 -0.44; Co 2.49 -2.35 -0.44; Co -1.27 -2.59 -2.53; Co 1.27 -2.59 -2.53; Co 0.00 3.73 -1.08; Co -1.27 0.69 -3.83; Co 1.28 0.69 -3.83"}}, "clean_surface": {"work_function_eV": {"RPBE": 4.43, "r²SCAN+rVV10": 4.72}, "largest_Hirshfeld_moment_of_an_atom_muB": {"RPBE": 1.9, "r²SCAN+rVV10": 2.0}}, "free_atom": {"moment_muB": {"RPBE": 5.0, "r²SCAN+rVV10": 5.0}}, "run_times": ["r²SCAN+rVV10 relaxation of a bulk metal in the DFT code (2 atoms): 14 s on 8 vCPUs (AMD EPYC).", "r²SCAN+rVV10 relaxation of a clean slab (108 atoms): 966 s on 16 vCPUs (AMD EPYC).", "RPBE relaxation of a bulk metal in the DFT code (2 atoms): 13 s on 8 vCPUs (AMD EPYC).", "RPBE relaxation of a clean slab, 2 runs (108 atoms): 85 to 356 s each on 16 vCPUs (AMD EPYC).", "search for sites and paths on the learned potential PET-OMat-S v1.0.0 (109 atoms): 281 s on 8 vCPUs (AMD EPYC).", "RPBE single points that steer the search in the DFT code, 5 runs (109 atoms): 587 to 1,208 s each on 16 vCPUs (AMD EPYC, Intel Xeon).", "search for sites and paths on the learned potential PET-OMat-S v1.0.0, corrected to the DFT points so far, 7 runs (109 atoms): 215 to 801 s each on 8 vCPUs (AMD EPYC).", "RPBE points that settle a minimum, and its search for lower states, in the DFT code, 4 runs (109 atoms): 935 to 2,638 s each on 16 vCPUs (Intel Xeon).", "RPBE points that settle a saddle, and its search for lower states, in the DFT code, 6 runs (109 atoms): 956 to 2,411 s each on 16 vCPUs (AMD EPYC, Intel Xeon).", "RPBE single point of a clean slab, with the search for lower states, in the DFT code (108 atoms): 339 s on 16 vCPUs (AMD EPYC).", "RPBE states of a free atom in the DFT code (1 atoms): 17 s on 8 vCPUs (AMD EPYC).", "RPBE single points for the adatom's vibrations in the DFT code, 6 runs (109 atoms): 841 to 1,272 s each on 16 vCPUs (AMD EPYC, AMD EPYC 9755, Intel Xeon).", "r²SCAN+rVV10 single point of a clean slab, with the search for lower states, in the DFT code (108 atoms): 1,022 s on 16 vCPUs (AMD EPYC).", "r²SCAN+rVV10 states of a free atom in the DFT code (1 atoms): 89 s on 8 vCPUs (AMD EPYC).", "r²SCAN+rVV10 points that settle a minimum, and its search for lower states, in the DFT code, 3 runs (109 atoms): 2,172 to 4,190 s each on 32 vCPUs (AMD EPYC, Intel Xeon).", "r²SCAN+rVV10 points that settle a saddle, and its search for lower states, in the DFT code, 5 runs (109 atoms): 1,161 to 4,168 s each on 32 vCPUs (AMD EPYC, Intel Xeon).", "single points that steer the search, in the DFT code, with no result as it ran out of memory: 1,251 s on 16 vCPUs (AMD EPYC).", "r²SCAN+rVV10 single points that steer the search in the DFT code (109 atoms): 1,595 s on 32 vCPUs (AMD EPYC 9755).", "r²SCAN+rVV10 single points that steer the search in the DFT code (109 atoms): 765 s on 16 vCPUs (Intel Xeon).", "r²SCAN+rVV10 points that settle a minimum, and its search for lower states, in the DFT code (109 atoms): 7,409 s on 16 vCPUs (Intel Xeon).", "convergence of a site or saddle in the DFT code, with no result as it ran out of memory: 5,430 s on 16 vCPUs (Intel Xeon)."]}